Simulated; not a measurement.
{"formula": "Sc2NiP2", "space_group": "P6_3/mmc", "property": "plasma frequency and Fermi velocity", "method": {"name": "r²SCAN", "program": "The DFT code and BoltzTraP2 26.3.1", "known_error": "In our tests on 28 metals, its plasma frequencies missed the measured ones by 13% in the median and were mostly too high, most of all in the magnets Fe and FeSn, at 1.7 and 2.6 times the measured."}, "notes": ["BoltzTraP2 interpolated the bands from 244 irreducible k-points. The sums over the Fermi surface are at 300 K, without spin–orbit coupling. The plasma frequency is Drude's, unscreened. All electrons are taken to have one mean free path λ, which isn't calculated. Correlations that make electrons heavier are left out."], "structure": {"cell": {"a": 3.794, "c": 13.083}, "sites": [["Sc", "4f", "1/3", "2/3", 0.6141], ["Ni", "2b", 0, 0, 0.25], ["P", "2a", 0, 0, 0], ["P", "2c", "1/3", "2/3", 0.25]], "relaxed_in": "r²SCAN", "starting_structure": "a calculated one from the Alexandria database"}, "values": {"plasma_frequency_eV": 2.7, "rms_fermi_velocity_1e5_m_per_s": 3.56, "resistivity_times_mean_free_path_1e-16_ohm_m2": 25.7, "lowest_plasma_frequency_eV": 1.76, "highest_plasma_frequency_eV": 3.06, "resistivity_times_mean_free_path_along_best_axis_1e-16_ohm_m2": 20.0, "resistivity_times_mean_free_path_along_worst_axis_1e-16_ohm_m2": 59.3}, "ground_state": {"method": "r²SCAN", "program": "dft", "energy_above_hull_meV_per_atom": 19, "magnetic_order": "none"}, "notes_on_the_results": {"notes": ["The plasma frequency is 3.06 eV in the ab plane and 1.76 along c, with a root mean square of 2.70. On their own k-mesh, these sums have 0.36 states per eV and atom at the Fermi level.", "The resistivity times λ is 20.0 × 10⁻¹⁶ Ω m² in the ab plane and 59.3 along c, with a harmonic mean of 25.7."]}, "run_times": {"this_property": ["r²SCAN single point with band energies, 2 runs (10 atoms, 363 k-points): 15 s (bands at 57 k-points) and 18 s (bands at 99 k-points) on 4 vCPUs (AMD EPYC).", "r²SCAN single point with band energies, 3 runs (10 atoms, 363 k-points): from 9 s (bands at 244 k-points) to 15 s (bands at 320 k-points) on 16 vCPUs (AMD EPYC), summing to 34 s.", "BoltzTraP2, band interpolation and Boltzmann transport, 3 runs (10 atoms, 6 bands): from 3 s (57 irreducible k-points) to 6 s (244 irreducible k-points) on 4 vCPUs (AMD EPYC), summing to 13 s.", "Together these used 12 vCPU-minutes."]}}